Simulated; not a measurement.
{"formula": "CaCo2F6", "space_group": "P-31m", "property": "surface energy and band edges", "of": {"face": "(1 0 -1 0)", "termination": "half a plane of CaF2, with CoF2 at 1.58 Å beneath it as cut"}, "method": {"name": "r²SCAN+U (U = 2.3 eV on Co) on a slab, with HSE06 for the band edges that are marked so", "program": "dft", "known_error": "Magnets with a gap are untested, and on ten faces of other crystals ionisation energies were on average 0.8 eV too low in r²SCAN and 0.4 eV off in HSE06, and up to 1.7 and 1.1 too low. No slab in those tests had a U."}, "notes": ["The slab was started in the crystal's magnetic order, and no other was tried at the face.", "The moments are sizes, for each element's outermost atoms, however deep those lie. Each is within a sphere whose radius is about 0.4 of its atom's shortest bond, so a change in that bond at the face changes the value by that alone.", "The cut leaves half of one plane on each side, and a face that ends in a whole plane can have very different values.", "The cut breaks 7.8 Ca–F (2.27 Å) and 7.8 Co–F (2.04 Å) bonds per nm², for the two new faces together.", "The slab is bare and stoichiometric. A learned potential (PET-OMat) chose its cut and starting positions, from which r²SCAN+U relaxed it, with its middle held. A reconstruction may have been missed.", "The remaining notes are on the crystal's structure and ground state.", "In our tests on five chlorides and bromides, the gap in r²SCAN with a U was up to 1.5 eV too narrow. We have tested no fluoride, whose gap may be several eV too narrow.", "r²SCAN+U can choose the wrong magnetic order, or give one to a crystal that really has none."], "caution": "Some of these results are doubtful; see the notes after them.", "values": {"surface_energy_J_per_m2": 0.86, "ionisation_energy_eV": 6.24, "electron_affinity_eV": 2.3, "ionisation_energy_hse06_eV": 6.73, "electron_affinity_hse06_eV": 1.67, "gap_at_face_eV": 3.94, "tensile_surface_stress_averaged_over_directions_N_per_m": -0.2, "outer_atoms_move_out_from_slab_middle_A": {"F": -0.06, "Ca": -0.49}, "moment_within_spheres_of_topmost_atoms_μB": {"Co": 2.56}, "their_moment_within_spheres_in_the_crystal_μB": {"Co": 2.65}}, "structure": {"cell": {"a": 5.313, "c": 4.817}, "sites": [["Ca", "1a", 0, 0, 0], ["Co", "2d", "1/3", "2/3", 0.5], ["F", "6k", 0.3475, 0, 0.2757]], "relaxed_in": "r²SCAN+U (U = 2.3 eV on Co)", "starting_structure": "a calculated one from the Alexandria database", "slab": {"atoms": 90, "thickness_A": 23.0, "surface_cell": {"a": 5.31, "b": 9.63, "gamma": 90.0}}}, "ground_state": {"method": "r²SCAN+U", "program": "dft", "energy_above_hull_meV_per_atom": 26, "magnetic_order": "ferromagnetic", "kind_of_order_is_decided_in_this_method": false}, "notes_on_the_results": {"notes": ["In HSE06 the crystal and the slab may have their open shells in different states, so its band edges are less sure.", "In the slab's middle, the orbitals that have a U started from the crystal's own filling. Near its faces they went on from a thinner slab's, which had started from that too. The free atoms were slightly shaken. Some or all of the outer Co ions ended in another filling than the crystal's. The outer ions' other fillings weren't searched, and one may lie lower.", "Another cut of this face gives 0.87 J/m².", "The remaining notes are on the crystal's structure and ground state.", "The magnetic order is undecided, since the lowest states are too close to rank with confidence.", "The gap depends on the order: in r²SCAN+U and on the same k-points, another state, with opposed spins and no net moment, has a gap that is 0.05 eV wider."]}, "run_times": {"this_property": ["The learned potential PET-OMat, first guess at the structure, which DFT may not use (9 atoms): 12 s on 4 vCPUs (AMD EPYC).", "The learned potential PET-OMat, screening and relaxations of candidate slabs, 3 runs (at most 96 atoms): from 65 s (1 face) to 5.5 min (12 faces) on 16 vCPUs (AMD EPYC), summing to 7.9 min.", "r²SCAN+U relaxation in a fixed cell, 12 runs (spin-polarised): from 19 s (9 atoms, 96 k-points, 5 steps) to 4.6 min (90 atoms, 8 k-points, cell with vacuum, 6 steps) on 16 vCPUs (Intel Xeon), summing to 24 min.", "r²SCAN+U single point, 4 runs (spin-polarised): from 22 s (9 atoms, 96 k-points) to 65 s (18 atoms, 72 k-points) on 4 vCPUs (Intel Xeon), summing to 2.7 min.", "r²SCAN+U single point, 12 runs (spin-polarised, cell with vacuum): from 21 s (36 atoms, 6 k-points) to 3.0 min (54 atoms, 15 k-points) on 16 vCPUs, summing to 15 min.", "r²SCAN+U single point with band energies, 4 runs (spin-polarised, cell with vacuum): from 3.9 min (54 atoms, 15 k-points, bands at 22 k-points) to 8.5 min (90 atoms, 12 k-points, bands at 22 k-points) on 16 vCPUs (Intel Xeon), summing to 21 min.", "r²SCAN+U single point with band energies, 2 runs (9 atoms, bands at 1 k-point, spin-polarised): 14 s (4×4×4 k-mesh) and 17 s (80 k-points) on 4 vCPUs (Intel Xeon).", "HSE06 single point (9 atoms, 4×4×4 k-mesh, spin-polarised): 12 s on 16 vCPUs (AMD EPYC).", "HSE06 single point, 4 runs (spin-polarised, cell with vacuum): from 27 min (27 atoms, 9 k-points) to 2.4 h (54 atoms, 6 k-points) on 16 vCPUs (Intel Xeon), summing to 4.1 h.", "Together these used 84 vCPU-hours.", "These runs were for 4 cuts of its faces together."]}}